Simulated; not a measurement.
{"formula": "Li4Mn3Cr(PO4)4", "space_group": "Pm", "property": "electric field gradients and quadrupole couplings", "method": {"name": "r²SCAN+U (U = 1.7 eV on Mn and 1 eV on Cr)", "program": "dft", "known_error": "In our tests on 74 crystals, none a known magnet or with a U, 83 quadrupole couplings lay typically 10% from the measured ones, but small ones can be far off, and in four salts with nearly degenerate d orbitals Fe's Mössbauer splittings were mostly 1.6 to 3 times too large."}, "notes": ["The gradients are for atoms at rest. Vzz is the tensor's principal value of largest size. A coupling is the size of eQVzz/h, for the isotope's tabulated quadrupole moment Q (Stone, IAEA, INDC(NDS)-0833, 2021). A site's number counts its element's sites in the structure's order.", "The gradients are those of the magnetic state, whose order, uneven filling of the orbitals or slight distortion can give a site a gradient or an asymmetry that the structure's symmetry forbids. Where it makes a site's atoms differ, the largest is given. An NQR line leaves out the hyperfine field of that order, which would split it.", "The remaining notes are on the crystal's structure and ground state.", "In our tests on oxides, the gap in r²SCAN with a U missed measured ones by 0.5 eV on average, and was about as often too wide as too narrow.", "r²SCAN+U can choose the wrong magnetic order, or give one to a crystal that really has none."], "caution": "Some of these results are doubtful; see the notes after them.", "values": {"sites": {"Li1": {"Vzz_1e21_V_per_m2": 0.061, "asymmetry": 0.83, "isotope": "7Li", "quadrupole_coupling_size_MHz": 0.059, "highest_NQR_line_MHz": 0.032}, "Li2": {"Vzz_1e21_V_per_m2": -0.041, "asymmetry": 0.12, "isotope": "7Li", "quadrupole_coupling_size_MHz": 0.04, "highest_NQR_line_MHz": 0.02}, "Mn1": {"Vzz_1e21_V_per_m2": 4.18, "asymmetry": 0.14, "Vzz_axis": "at 77° to its shortest bond (to O)", "isotope": "55Mn", "quadrupole_coupling_size_MHz": 33.4, "highest_NQR_line_MHz": 9.97}, "Mn2": {"Vzz_1e21_V_per_m2": 3.56, "asymmetry": 0.83, "Vzz_axis": "at 62° to its shortest bond (to O)", "isotope": "55Mn", "quadrupole_coupling_size_MHz": 28.4, "highest_NQR_line_MHz": 7.71}, "Mn3": {"Vzz_1e21_V_per_m2": 4.05, "asymmetry": 0.02, "Vzz_axis": "at 75° to its shortest bond (to O)", "isotope": "55Mn", "quadrupole_coupling_size_MHz": 32.3, "highest_NQR_line_MHz": 9.68}, "Cr": {"Vzz_1e21_V_per_m2": 9.15, "asymmetry": 0.16, "isotope": "53Cr", "quadrupole_coupling_size_MHz": 33.2, "highest_NQR_line_MHz": 16.7}, "P1": {"Vzz_1e21_V_per_m2": -1.51, "asymmetry": 0.45}, "P2": {"Vzz_1e21_V_per_m2": -1.47, "asymmetry": 0.42}, "P3": {"Vzz_1e21_V_per_m2": -1.42, "asymmetry": 0.25}, "P4": {"Vzz_1e21_V_per_m2": -0.84, "asymmetry": 0.67}, "O1": {"Vzz_1e21_V_per_m2": 8.32, "asymmetry": 0.28, "isotope": "17O", "quadrupole_coupling_size_MHz": 5.15, "highest_NQR_line_MHz": 1.52}, "O2": {"Vzz_1e21_V_per_m2": 8.3, "asymmetry": 0.34, "isotope": "17O", "quadrupole_coupling_size_MHz": 5.14, "highest_NQR_line_MHz": 1.51}, "O3": {"Vzz_1e21_V_per_m2": 8.22, "asymmetry": 0.32, "isotope": "17O", "quadrupole_coupling_size_MHz": 5.09, "highest_NQR_line_MHz": 1.5}, "O4": {"Vzz_1e21_V_per_m2": 8.4, "asymmetry": 0.29, "isotope": "17O", "quadrupole_coupling_size_MHz": 5.2, "highest_NQR_line_MHz": 1.53}, "O5": {"Vzz_1e21_V_per_m2": 8.51, "asymmetry": 0.43, "isotope": "17O", "quadrupole_coupling_size_MHz": 5.27, "highest_NQR_line_MHz": 1.53}, "O6": {"Vzz_1e21_V_per_m2": 8.48, "asymmetry": 0.37, "isotope": "17O", "quadrupole_coupling_size_MHz": 5.25, "highest_NQR_line_MHz": 1.53}, "O7": {"Vzz_1e21_V_per_m2": 8.44, "asymmetry": 0.53, "isotope": "17O", "quadrupole_coupling_size_MHz": 5.22, "highest_NQR_line_MHz": 1.49}, "O8": {"Vzz_1e21_V_per_m2": 8.28, "asymmetry": 0.32, "isotope": "17O", "quadrupole_coupling_size_MHz": 5.13, "highest_NQR_line_MHz": 1.51}, "O9": {"Vzz_1e21_V_per_m2": 8.36, "asymmetry": 0.25, "isotope": "17O", "quadrupole_coupling_size_MHz": 5.18, "highest_NQR_line_MHz": 1.53}, "O10": {"Vzz_1e21_V_per_m2": 8.49, "asymmetry": 0.25, "isotope": "17O", "quadrupole_coupling_size_MHz": 5.26, "highest_NQR_line_MHz": 1.56}, "O11": {"Vzz_1e21_V_per_m2": 8.25, "asymmetry": 0.3, "isotope": "17O", "quadrupole_coupling_size_MHz": 5.11, "highest_NQR_line_MHz": 1.51}, "O12": {"Vzz_1e21_V_per_m2": 8.15, "asymmetry": 0.33, "isotope": "17O", "quadrupole_coupling_size_MHz": 5.04, "highest_NQR_line_MHz": 1.48}}}, "structure": {"cell": {"a": 4.724, "b": 6.161, "c": 10.33, "beta": 90.9}, "sites": [["Li", "2c", 0, 0.2471, 0], ["Li", "2c", 0.4851, 0.2469, 0.4949], ["Mn", "1a", 0.0257, 0, 0.7164], ["Mn", "1a", 0.4584, 0, 0.2151], ["Mn", "1b", 0.5226, 0.5, 0.7783], ["Cr", "1b", 0.9358, 0.5, 0.2819], ["P", "1a", 0.5887, 0, 0.9063], ["P", "1a", 0.9013, 0, 0.4066], ["P", "1b", 0.0738, 0.5, 0.5859], ["P", "1b", 0.4009, 0.5, 0.093], ["O", "1a", 0.2242, 0, 0.4056], ["O", "1a", 0.2654, 0, 0.9025], ["O", "1a", 0.7147, 0, 0.0448], ["O", "1a", 0.7769, 0, 0.5439], ["O", "1b", 0.1842, 0.5, 0.4454], ["O", "1b", 0.2866, 0.5, 0.9521], ["O", "1b", 0.7259, 0.5, 0.1023], ["O", "1b", 0.7514, 0.5, 0.591], ["O", "2c", 0.2116, 0.301, 0.6546], ["O", "2c", 0.2703, 0.2981, 0.1586], ["O", "2c", 0.7179, 0.1999, 0.8365], ["O", "2c", 0.7684, 0.198, 0.3354]], "relaxed_in": "r²SCAN+U (U = 1.7 eV on Mn and 1 eV on Cr)", "starting_structure": "a calculated one from the Materials Project"}, "ground_state": {"method": "r²SCAN+U", "program": "dft", "energy_above_hull_meV_per_atom": 12, "magnetic_order": "ferrimagnetic", "kind_of_order_is_decided_in_this_method": false}, "notes_on_the_results": {"notes": ["By Löwdin's projections, Mn1's d orbitals hold 5.21 electrons, and dxy + dx²−y² − (dxz + dyz)/2 − dz² is +0.03, with z along the axis of Vzz; Mn2's d orbitals hold 5.21 electrons, and dxy + dx²−y² − (dxz + dyz)/2 − dz² is +0.02, with z along the axis of Vzz; Mn3's d orbitals hold 5.20 electrons, and dxy + dx²−y² − (dxz + dyz)/2 − dz² is +0.03, with z along the axis of Vzz. These counts move charge from anions to cations, so they compare only between sites with like neighbours, and to about 0.03 electron. A positive imbalance makes Vzz more positive, but uneven p orbitals, which aren't counted, often outweigh it.", "Where the asymmetry is near 1, Vzz's sign and axis say little.", "The remaining notes are on the crystal's structure and ground state.", "The magnetic order is undecided, since the lowest states are too close to rank with confidence.", "The electrons with a U may settle in several states, and this is the lowest that a search found in this cell."]}, "run_times": {"this_property": ["r²SCAN+U single point with electric field gradients (28 atoms, 120 k-points, spin-polarised): 39 s on 16 vCPUs (AMD EPYC).", "r²SCAN+U single point (28 atoms, 120 k-points, spin-polarised): 90 s on 16 vCPUs (Intel Xeon).", "Together these used 34 vCPU-minutes."]}}